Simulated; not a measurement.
{"formula": "Cu3(CO3)2(OH)2", "space_group": "P2_1/c", "property": "a calculation that gave no result", "of": {"calculation": "magnetocrystalline anisotropy", "settings": {"functional": "r2SCAN", "self-consistent": false}}, "method": {"name": "magnetocrystalline anisotropy, for the crystal as relaxed in r²SCAN+U (U = 3 eV on Cu)", "program": "dft"}, "notes": ["The remaining notes are on the crystal's structure and ground state.", "In our tests on ten oxides and oxychlorides of divalent Cu, the gap in r²SCAN with a U missed measured ones by 0.4 eV on average, and was from 1.0 too narrow to 0.4 too wide.", "r²SCAN+U can choose the wrong magnetic order, or give one to a crystal that really has none."], "caution": "The crystal's structure or ground state is in some doubt; see the notes after the results.", "structure": {"cell": {"a": 5, "b": 5.865, "c": 10.371, "beta": 92.38}, "sites": [["Cu", "2a", 0, 0, 0], ["Cu", "4e", 0.2522, 0.0016, 0.5833], ["H", "4e", 0.1817, 0.7003, 0.8711], ["C", "4e", 0.3303, 0.1975, 0.8181], ["O", "4e", 0.0725, 0.6883, 0.9464], ["O", "4e", 0.1053, 0.0952, 0.8311], ["O", "4e", 0.4326, 0.203, 0.7073], ["O", "4e", 0.4491, 0.2086, 0.4168]], "relaxed_in": "r²SCAN+U (U = 3 eV on Cu)", "starting_structure": "a measured one from the Crystallography Open Database"}, "ground_state": {"method": "r²SCAN+U", "program": "dft", "energy_above_hull_meV_per_atom": 0, "magnetic_order": "antiferromagnetic", "kind_of_order_is_decided_in_this_method": false}, "notes_on_the_results": {"notes": ["The anisotropy is not settled, since second variation couldn't be solved, and self-consistent runs alone aren't made for an order of so low a symmetry. The finest k-mesh has 36 points, with a smearing of 0.05 eV.", "The remaining notes are on the crystal's structure and ground state.", "The magnetic order is undecided, since the lowest states are too close to rank with confidence."]}, "run_times": {"this_calculation": ["r²SCAN single point with force-theorem magnetic anisotropy, stopped by an error (30 atoms, 36 k-points, spin-polarised): 2.2 min on 16 vCPUs (AMD EPYC).", "r²SCAN single point (30 atoms, 36 k-points, spin-polarised): 43 s on 16 vCPUs (AMD EPYC).", "pymatgen, Ewald sums of magnetic dipoles: 1 s on 4 vCPUs (AMD EPYC).", "Together these used 47 vCPU-minutes."]}}